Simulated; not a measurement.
{"formula": "Ag2FeO4", "space_group": "Fddd", "property": "Bader charges", "method": {"name": "r²SCAN+U (U = 2.5 eV on Fe), with Bader's analysis of the density", "program": "our DFT code", "known_error": "In our tests on over 100 crystals, our DFT code's and VASP's mean charges of an element differed by 0.01 e in the median, and by about 0.3 e at most, in perchlorates, where our DFT code's match a calculation with all the electrons."}, "notes": ["A Bader charge is not an oxidation state: in a salt it's usually smaller, and in an alloy it also counts how the atoms share the space.", "Our own script averages the atoms' charges, and gives any maximum of the density on a bond between two like atoms of a non-metal or metalloid to those atoms.", "Electrons between the atoms, as in an electride, count as an atom's unless the density has a maximum there.", "The remaining notes are on the crystal's structure and ground state.", "r²SCAN+U can choose the wrong magnetic order, or give one to a crystal that really has none."], "caution": "The crystal's structure or ground state is in some doubt; see the notes after the results.", "structure": {"origin_choice": 2, "cell": {"a": 6.029, "b": 10.735, "c": 11.449}, "sites": [["Ag", "16f", 0.125, 0.4853, 0.125], ["Fe", "8a", 0.125, 0.125, 0.125], ["O", "32h", 0.0547, 0.2591, 0.4504]], "relaxed_in": "r²SCAN+U (U = 2.5 eV on Fe)", "starting_structure": "a calculated one from the Open Quantum Materials Database"}, "values": {"mean_charges_e": {"Ag": 1.09, "Fe": 1.8, "O": -0.99}, "mean_basin_volumes_Å3": {"Ag": 15.3, "Fe": 9.8, "O": 13.0}}, "ground_state": {"method": "r²SCAN+U", "program": "our DFT code", "energy_above_hull_meV_per_atom": 156, "magnetic_order": "ferromagnetic"}, "notes_on_the_results": {"notes": ["The remaining notes are on the crystal's structure and ground state.", "The crystal comes out as a metal with its U, which suits insulators: a U favours moments, and an order of charges or orbitals that would open a gap can be missed."]}, "run_times": {"this_property": ["Our DFT code, r²SCAN+U single point with Bader charges (14 atoms, 8×8×8 k-mesh, spin-polarised): 40 s on 16 vCPUs (AMD EPYC)."]}}